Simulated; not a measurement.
{"formula": "Ca3MnAl3Si2", "space_group": "P-62m", "property": "magnetic ground state among collinear orders", "method": {"name": "r²SCAN", "program": "dft", "known_error": "On metals of V to Ni other than oxides and halides in our tests, it told rightly whether a magnet has a net moment or is an antiferromagnet in 82 of 96, made strong magnets' net moments 14% too large on average, and gave moments to 13 of 22 that have no magnetic order. Its competing phases and elements may have used any of our builds. Put on one zero, their energies agreed within 0.13 meV per atom in nine of ten, but about one magnetic run in fifty ended in another state."}, "notes": ["The moments are spins alone, and a site's is that within a sphere whose radius is about 0.4 of its atom's shortest bond.", "Moments that are too large can reverse the polarisation's sign, as they do in iron.", "In our tests r²SCAN made most magnetic metals' net moments too large, a few by over half. A weak moment can be several times too large, and even a large one may not be real."], "caution": "Some of these results are doubtful; see the notes after them.", "structure": {"cell": {"a": 6.946, "c": 4.415}, "sites": [["Ca", "3f", 0.4276, 0, 0], ["Mn", "1a", 0, 0, 0], ["Al", "3g", 0.7575, 0, 0.5], ["Si", "2d", "1/3", "2/3", 0.5]], "relaxed_in": "r²SCAN", "starting_structure": "a calculated one from the Alexandria database"}, "values": {"magnetic_order": "ferromagnetic", "kind_of_order_is_decided_in_this_method": true, "net_moment_μB_per_formula_unit": 3.58, "magnetisation_T": 0.23, "site_moments_μB": {"Mn": 3.77, "Al": -0.07}, "spin_polarisation_at_fermi_level_percent": -54, "list_of_orders": [{"order": "parallel spins", "energy_meV_per_magnetic_atom": 0}, {"order": "spins opposed in none of the Mn–Mn pairs at 4.42 Å and 1/3 at 6.95 Å", "energy_meV_per_magnetic_atom": 15.4}, {"order": "spins opposed in none of the Mn–Mn pairs at 4.42 Å and 2/3 at 6.95 Å", "energy_meV_per_magnetic_atom": 27}, {"order": "spins opposed in all of the Mn–Mn pairs at 4.42 Å and 2/3 at 6.95 Å", "energy_meV_per_magnetic_atom": 45}]}, "ground_state": {"method": "r²SCAN", "program": "dft", "energy_above_hull_meV_per_atom": 66}, "notes_on_the_results": {"notes": ["By their coarse meshes of k-points, the list's energies can be several meV off.", "The polarisation is averaged over about 0.1 eV, and is negative since it favours the minority spin.", "This is the lowest state found from five collinear starts. The list's distances and energies, per Mn, are from rougher runs with fewer k-points, on the structure relaxed from parallel spins. With the two compared states relaxed and with the full k-points, the best other state of short period (spins opposed in none of the pairs at 4.42 Å and 2/3 at 6.95 Å) lies 24 meV per Mn higher. An order that turns over less often, as with two layers up and two down, or unevenly, as with one spin in four, lies closer to parallel spins, at +10.5 meV per Mn with the full k-points, but isn't counted as the best other state. The list leaves out further states, from +67 up."]}}